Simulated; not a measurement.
{"formula": "La2TiP2N6", "space_group": "R-3m", "property": "orbital make-up of the electronic states", "method": {"name": "r²SCAN, with Löwdin's projections of the states", "program": "our DFT code", "known_error": "In our tests on 61 crystals, our DFT code and VASP agreed within 0.05 eV on a centre and 1 point on a share nine times in ten, but another choice of orbitals often changes a share by 10 to 60% of itself, and typically moves a centre by 0.1 eV, or by 0.3 for an early metal's d and 0.7 for a metal's p."}, "notes": ["Our DFT code projects the states on free atoms' orbitals, made orthogonal by Löwdin's method, and our own script averages over energy, so counts and shares are approximate.", "A shell's centre is the mean energy of the middle 80% of its filled states, over all its element's atoms, and its marks are the means around their 10% and 90% points. Its count includes its share of the bonds, so a formally empty shell has one too.", "What a shell has below the lowest energy that is counted, as in the 2s bands of N, O and F, is left out, so its count can be short.", "Energies are from the valence-band top, and states are counted down to −12 eV. A shell may have gaps between its marks, so its centre is a mean and needn't be a level. Weight in a distant band can pull a mark far out, and the centre too.", "The shares of the highest filled and the lowest empty state are means over any states that are degenerate with them. Those within 0.3 eV can differ, since a flatter band nearby can outweigh that state.", "The rest of the states lies in shells that aren't named, such as most elements' outer s, or in no orbital, as between the atoms. Most metals' empty p shells aren't projected on, so their neighbours' counts and shares take in part of that weight.", "The d shell of La is wide enough to take in part of the neighbours' states, so its weight in the filled states can be too high.", "The f shell of La is empty in the free atom, so its count is mixed in from other states, and its weight in the filled states depends much on the projection.", "r²SCAN puts the empty f levels of La too low, so their share of the lowest empty states can be too high.", "The remaining notes are on the crystal's structure and ground state.", "The gap in r²SCAN is typically 20 to 30% too narrow, by our tests."], "values": {"filled_shells": {"La 5d": {"electrons_per_atom": 1.3, "centre_eV": -3.41, "lower_mark_eV": -6.4, "upper_mark_eV": -1.5}, "La 4f": {"electrons_per_atom": 0.2, "centre_eV": -2.3, "lower_mark_eV": -5.2, "upper_mark_eV": -0.9}, "Ti 3d": {"electrons_per_atom": 2.2, "centre_eV": -4.42, "lower_mark_eV": -7.1, "upper_mark_eV": -1.8}, "P 3p": {"electrons_per_atom": 1.6, "centre_eV": -6.03, "lower_mark_eV": -9.6, "upper_mark_eV": -2.1}, "N 2p": {"electrons_per_atom": 4.2, "centre_eV": -3.52, "lower_mark_eV": -6.7, "upper_mark_eV": -1.3}}, "shares_within_0.3_eV_of_the_valence_band_top_percent": {"N 2p": 65, "P 3p": 11, "La 4f": 2, "Ti 3d": 2, "La 5d": 1, "the rest": 18}, "shares_within_0.3_eV_of_the_conduction_band_bottom_percent": {"Ti 3d": 65, "La 5d": 14, "La 4f": 7, "N 2p": 5, "P 3p": 3, "the rest": 6}, "shares_of_the_highest_filled_state_percent": {"N 2p": 66, "P 3p": 11, "La 4f": 3, "La 5d": 1, "the rest": 19}, "shares_of_the_lowest_empty_state_percent": {"Ti 3d": 62, "La 5d": 18, "N 2p": 4, "P 3p": 1, "the rest": 15}}, "structure": {"cell": {"a": 5.511, "c": 15.891}, "sites": [["La", "6c", 0, 0, 0.2294], ["Ti", "3a", 0, 0, 0], ["P", "6c", 0, 0, 0.4345], ["N", "18h", 0.1645, 0.8355, 0.5885]], "relaxed_in": "r²SCAN", "starting_structure": "a calculated one from the Alexandria database"}, "ground_state": {"method": "r²SCAN", "program": "our DFT code", "energy_above_hull_meV_per_atom": 80, "magnetic_order": "none"}, "run_times": {"this_property": ["Our DFT code, r²SCAN single point with density of states (11 atoms, 6×6×6 k-mesh, 12×12×12 k-mesh for the density of states): 12 s on 16 vCPUs (AMD EPYC)."]}}